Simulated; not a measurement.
{"formula": "LiInAlBr5", "space_group": "C2/c", "property": "electric field gradients and quadrupole couplings", "method": {"name": "r²SCAN+rVV10", "program": "dft", "known_error": "In our tests on 74 crystals, 83 quadrupole couplings of various elements lay typically 10% from the measured ones, and within 25% four times in five, though small ones can be far off."}, "notes": ["The gradients are for atoms at rest. Vzz is the tensor's principal value of largest size. A coupling is the size of eQVzz/h, for the isotope's tabulated quadrupole moment Q (Stone, IAEA, INDC(NDS)-0833, 2021). A site's number counts its element's sites in the structure's order.", "Spin–orbit coupling is left out, which can move the gradients at and beside In. In our tests it moved some heavy elements' by next to nothing, and Bi's in Bi₂Se₃ by over half.", "The remaining notes are on the crystal's structure and ground state.", "The gap of a halide in r²SCAN+rVV10 is typically 25 to 35% too narrow, by our tests."], "values": {"sites": {"Li": {"Vzz_1e21_V_per_m2": -0.21, "asymmetry": 0.08, "isotope": "7Li", "quadrupole_coupling_size_MHz": 0.207, "highest_NQR_line_MHz": 0.104}, "In": {"Vzz_1e21_V_per_m2": -8.58, "asymmetry": 0.36, "isotope": "115In", "quadrupole_coupling_size_MHz": 160, "highest_NQR_line_MHz": 26.4}, "Al": {"Vzz_1e21_V_per_m2": -0.78, "asymmetry": 0.41, "isotope": "27Al", "quadrupole_coupling_size_MHz": 2.77, "highest_NQR_line_MHz": 0.806}, "Br1": {"Vzz_1e21_V_per_m2": -10.4, "asymmetry": 0.32, "Vzz_axis": "at 89° to its shortest bond (to Li)", "isotope": "79Br", "quadrupole_coupling_size_MHz": 78.0, "highest_NQR_line_MHz": 39.6}, "Br2": {"Vzz_1e21_V_per_m2": 25.1, "asymmetry": 0.11, "Vzz_axis": "towards a neighbouring Al", "isotope": "79Br", "quadrupole_coupling_size_MHz": 187, "highest_NQR_line_MHz": 93.8}, "Br3": {"Vzz_1e21_V_per_m2": 27.6, "asymmetry": 0.02, "Vzz_axis": "towards a neighbouring Al", "isotope": "79Br", "quadrupole_coupling_size_MHz": 206, "highest_NQR_line_MHz": 103}}}, "structure": {"cell": {"a": 9.402, "b": 12.125, "c": 9.18, "beta": 111.19}, "sites": [["Li", "4a", 0, 0, 0], ["In", "4e", 0, 0.3148, 0.25], ["Al", "4e", 0, 0.6727, 0.25], ["Br", "4e", 0, 0.0714, 0.25], ["Br", "8f", 0.1235, 0.2157, 0.6267], ["Br", "8f", 0.1742, 0.4299, 0.945]], "relaxed_in": "r²SCAN+rVV10", "starting_structure": "a calculated one from the Alexandria database"}, "ground_state": {"method": "r²SCAN+rVV10", "program": "dft", "energy_above_hull_meV_per_atom": 33, "magnetic_order": "none"}, "notes_on_the_results": {"notes": ["By Löwdin's projections, Br1's p orbital along the axis of Vzz holds 1.95 electrons, and the two across it 1.84 each on average; Br2's p orbital along the axis of Vzz holds 1.63 electrons, and the two across it 1.87 each on average; Br3's p orbital along the axis of Vzz holds 1.62 electrons, and the two across it 1.88 each on average. These counts move charge from anions to cations, so they compare only between sites with like neighbours, and to about 0.03 electron. In our tests such counts followed large changes of a gradient, but not always those of about 10%."]}, "run_times": {"this_property": ["r²SCAN+rVV10 single point with electric field gradients (16 atoms, 84 k-points): 12 s on 16 vCPUs (Intel Xeon).", "r²SCAN+rVV10 single point (16 atoms, 84 k-points): 17 s on 16 vCPUs (Intel Xeon).", "Together these used 7.7 vCPU-minutes."]}}